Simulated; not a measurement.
{"formula": "Ti2PdPt3", "space_group": "Cmmm", "property": "a calculation that gave no result", "of": {"calculation": "magnetocrystalline anisotropy", "settings": {"functional": "r2SCAN", "self-consistent": false}}, "method": {"name": "magnetocrystalline anisotropy, for the crystal as relaxed in r²SCAN", "program": "dft"}, "notes": ["The remaining notes are on the crystal's structure and ground state.", "r²SCAN can give a metal moments that are too large, or that the real one lacks, and can choose the wrong order."], "structure": {"cell": {"a": 3.966, "b": 11.89, "c": 3.849}, "sites": [["Ti", "4i", 0, 0.338, 0], ["Pd", "2a", 0, 0, 0], ["Pt", "2c", 0.5, 0, 0.5], ["Pt", "4j", 0, 0.169, 0.5]], "relaxed_in": "r²SCAN", "starting_structure": "a calculated one from the Alexandria database"}, "ground_state": {"method": "r²SCAN", "program": "dft", "energy_above_hull_meV_per_atom": 54, "magnetic_order": "ferromagnetic"}, "notes_on_the_results": {"notes": ["The anisotropy is not settled, since the spins' response to spin–orbit coupling could not be solved."]}, "run_times": {"this_calculation": ["r²SCAN single point with force-theorem magnetic anisotropy, stopped by an error (6 atoms, 600 k-points, spin-polarised): 33 s on 16 vCPUs (Intel Xeon)."]}}